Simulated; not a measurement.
{"formula": "Nb2MnCo9", "space_group": "P4/mmm", "property": "electric field gradients and quadrupole couplings", "method": {"name": "r²SCAN", "program": "dft", "known_error": "In our tests on 74 crystals, none a known magnet or with a U, 83 quadrupole couplings lay typically 10% from the measured ones, but small ones can be far off, and in four salts with nearly degenerate d orbitals Fe's Mössbauer splittings were mostly 1.6 to 3 times too large."}, "notes": ["The gradients are for atoms at rest. Vzz is the tensor's principal value of largest size. A coupling is the size of eQVzz/h, for the isotope's tabulated quadrupole moment Q (Stone, IAEA, INDC(NDS)-0833, 2021). A site's number counts its element's sites in the structure's order.", "The gradients are those of the magnetic state, whose order, uneven filling of the orbitals or slight distortion can give a site a gradient or an asymmetry that the structure's symmetry forbids. Where it makes a site's atoms differ, the largest is given. An NQR line leaves out the hyperfine field of that order, which would split it.", "The remaining notes are on the crystal's structure and ground state.", "r²SCAN puts the magnetic metals Cr, Fe and Co too low in energy beside many of their compounds, so one that has been made can seem unstable, most of all where that element is among its competing phases.", "r²SCAN can give a metal moments that are too large, or that the real one lacks, and can choose the wrong order."], "caution": "Some of these results are doubtful; see the notes after them.", "structure": {"cell": {"a": 3.598, "c": 11.027}, "sites": [["Nb", "2g", 0, 0, 0.3371], ["Mn", "1a", 0, 0, 0], ["Co", "1c", 0.5, 0.5, 0], ["Co", "2e", 0, 0.5, 0.5], ["Co", "2h", 0.5, 0.5, 0.3354], ["Co", "4i", 0, 0.5, 0.1626]], "relaxed_in": "r²SCAN", "starting_structure": "a calculated one from the Alexandria database"}, "values": {"sites": {"Nb": {"Vzz_1e21_V_per_m2": -0.97, "asymmetry": 0.0, "Vzz_axis": "along c", "isotope": "93Nb", "quadrupole_coupling_size_MHz": 7.47, "highest_NQR_line_MHz": 1.25}, "Mn": {"Vzz_1e21_V_per_m2": 0.64, "asymmetry": 0.0, "isotope": "55Mn", "quadrupole_coupling_size_MHz": 5.14, "highest_NQR_line_MHz": 1.54}, "Co1": {"Vzz_1e21_V_per_m2": 4.69, "asymmetry": 0.0, "isotope": "59Co", "quadrupole_coupling_size_MHz": 47.7, "highest_NQR_line_MHz": 10.2}, "Co2": {"Vzz_1e21_V_per_m2": 0.85, "asymmetry": 0.86, "isotope": "59Co", "quadrupole_coupling_size_MHz": 8.63, "highest_NQR_line_MHz": 1.7}, "Co3": {"Vzz_1e21_V_per_m2": -2.88, "asymmetry": 0.0, "isotope": "59Co", "quadrupole_coupling_size_MHz": 29.2, "highest_NQR_line_MHz": 6.26}, "Co4": {"Vzz_1e21_V_per_m2": 3.57, "asymmetry": 0.61, "isotope": "59Co", "quadrupole_coupling_size_MHz": 36.3, "highest_NQR_line_MHz": 7.47}}}, "ground_state": {"method": "r²SCAN", "program": "dft", "energy_above_hull_meV_per_atom": 123, "magnetic_order": "ferromagnetic"}, "notes_on_the_results": {"notes": ["By Löwdin's projections, Nb's d orbitals hold 4.48 electrons, and dxy + dx²−y² − (dxz + dyz)/2 − dz² is 0.00, with z along the axis of Vzz. These counts move charge from anions to cations, so they compare only between sites with like neighbours, and to about 0.03 electron. A positive imbalance makes Vzz more positive, but uneven p orbitals, which aren't counted, often outweigh it.", "At Mn, Co1, Co2, Co3 and Co4, a coarser mesh of k-points may change the gradient by up to a quarter, or by 0.04 × 10²¹ V/m² where it is small.", "Where the asymmetry is near 1, Vzz's sign and axis say little."]}, "run_times": {"this_property": ["r²SCAN single point with electric field gradients, 2 runs (12 atoms, spin-polarised): 60 s (588 k-points) and 78 s (1,296 k-points) on 16 vCPUs (Intel Xeon).", "r²SCAN single point (12 atoms, 784 k-points, spin-polarised): 57 s on 16 vCPUs (AMD EPYC).", "Together these used 52 vCPU-minutes."]}}